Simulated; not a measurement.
{"formula": "C6H3N2SBr", "space_group": "P-1", "property": "point defect", "of": {"defect": "N vacancy", "site": ["N", "2i", 0.3053, 0.7253, 0.9374]}, "method": {"name": "HSE06 supercell at one k-point, with the atoms held where r²SCAN+rVV10 left them after a search in PBEsol, and corrected for its size", "program": "VASP 6.6.1, with our DFT code for the band gap and the permittivities, and pydefect 0.10.1 for the correction", "known_error": "Seven anion vacancies' levels were 0.5 eV from measured ones on average."}, "notes": ["Charges from +3 to −1 were calculated, in a supercell of 104 atoms whose images lie 11.3 Å apart. There, at one mean-value k-point, away from Γ, VASP relaxed 15 defect structures with PBEsol, and then, with r²SCAN+rVV10, the best at each charge that the defect held. A relaxation stops, often at its first step in the second functional, once it is predicted to gain under 4 meV more in the first or 8 meV in the second, and that gain is counted. One that runs out of steps may have up to 50 meV left. The size correction (after Kumagai and Oba) uses a static permittivity of 2.6 to 4.1 by axis. Of two sites it is on the one that is lowest at a charge of +1, by 0.09 eV in PBEsol. Its other charges were started only there, and on another site its levels may differ.", "The remaining notes are on the crystal's structure and ground state.", "In a crystal of molecules, the gap in r²SCAN+rVV10 was typically 35 to 45% narrower than by G₀W₀ in our tests."], "caution": "Some of these results are doubtful; see the notes after them.", "values": {"host_band_gap_eV": 3.25, "stable_charges": [0, -1], "transition_levels": [{"charges": "0/-1", "above_valence_band_eV": 2.66, "below_conduction_band_eV": 0.58}]}, "structure": {"cell": {"a": 6.982, "b": 7.142, "c": 7.582, "alpha": 68.84, "beta": 76.25, "gamma": 69.36}, "sites": [["C", "2i", 0.1661, 0.0702, 0.2378], ["C", "2i", 0.1914, 0.2553, 0.0927], ["C", "2i", 0.2012, 0.8892, 0.1953], ["C", "2i", 0.2539, 0.2609, 0.9057], ["C", "2i", 0.2625, 0.8874, 0.0043], ["C", "2i", 0.2908, 0.0762, 0.8589], ["H", "2i", 0.1224, 0.0733, 0.3839], ["H", "2i", 0.1641, 0.3949, 0.1322], ["H", "2i", 0.2769, 0.4016, 0.7961], ["N", "2i", 0.3053, 0.7253, 0.9374], ["N", "2i", 0.3563, 0.0499, 0.6852], ["S", "2i", 0.378, 0.8088, 0.7125], ["Br", "2i", 0.1789, 0.6375, 0.3869]], "relaxed_in": "r²SCAN+rVV10", "starting_structure": "a measured one from the Crystallography Open Database"}, "ground_state": {"method": "r²SCAN+rVV10", "program": "our DFT code", "energy_above_hull_meV_per_atom": 332, "magnetic_order": "none"}, "notes_on_the_results": {"notes": ["VASP then ran HSE06 on three of the defect's structures and on the perfect cell, with the atoms held. Those are the states that were stable in r²SCAN or might become so, and the hybrid hasn't tested any other charge. The valence-band top is the perfect cell's highest level, moved by r²SCAN's step from its k-point to the true top, and the gap of 3.2 eV is HSE06's by our DFT code.", "As the Fermi level rises through the gap, the defect's charge goes from 0 to −1. (0/−1) lies 2.66 eV above the valence-band top and 0.58 eV below the conduction-band bottom. No positive state was found to be stable in the gap (though the crossing (+1/0) lies only 0.13 eV inside the valence band).", "Counting from the valence-band top, the study from r²SCAN+rVV10's energies, in the same gap, has (+1/0) at 0.06 eV; (0/−1) at 2.56 eV.", "At a charge of 0, with one unpaired electron and 48% of the atoms' spin on one N, its nearest C (at first 1.34 Å away) moves about 0.1 Å outwards, and its nearest S (at first 1.61 Å away) moves about 0.5 Å inwards. At a charge of −1, its nearest C (at first 1.34 Å away) moves about 0.05 Å inwards, and its nearest S (at first 1.61 Å away) moves about 0.55 Å inwards.", "At a charge of +1, HSE06 leaves a force of 0.7 eV/Å, net of any in the perfect cell, on an atom of a localised state that misses being stable by 0.13 eV, so that state might gain up to some tenths of an eV by relaxing.", "HSE06 often makes so wide a gap too narrow, by a few tenths of an eV or, in the widest, by over 2 eV, so levels may lie further from one edge or both than is given, and one just inside the true gap may be missed."]}, "run_times": {"this_property": ["Our DFT code, r²SCAN single point, 2 runs (26 atoms): 5 s (36 k-points) and 12 s (120 k-points) on 16 vCPUs (AMD EPYC).", "Our DFT code, r²SCAN single point with band energies, 4 runs (26 atoms): from 7 s (36 k-points, bands at 44 k-points) to 12 s (36 k-points, bands at 145 k-points) on 16 vCPUs, summing to 36 s.", "Our DFT code, HSE06 single point with band energies (26 atoms, 36 k-points, bands at 3 k-points): 2.4 min on 16 vCPUs (Intel Xeon).", "Our DFT code, r²SCAN DFPT Γ-point phonons, permittivity and Born charges with their ground state (26 atoms, 48 k-points, further k-points of its own for the field's response): 69 s on 16 vCPUs (Intel Xeon).", "pydefect, finite-size charge corrections, 16 runs: 2 to 3 s each on 4 vCPUs (AMD EPYC), summing to 42 s.", "Its runs, timed or not, include those on the perfect crystal, and the semilocal search for the defect's structures."]}}